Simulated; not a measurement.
{"what": "One F atom of 5 eV hits Si₀.₅Ge₀.₅(100)-(2×1), with one Cl on each dimer atom, along the normal, as an ion from a plasma would", "aimed_at": "a point 0.1 Å from the highest Si atom", "series": "Other records change one of the energy, the projectile, the angle, the aim and the surface.", "method": "Born–Oppenheimer dynamics on r²SCAN forces from plane-wave PAW DFT in VASP, at a cutoff of 400 eV, with the PAW files Si_GW, Ge_d, H_GW, Cl_h and F_GW_new, the Γ point, Gaussian smearing of 0.08 eV and no dipole correction. Our script moved the atoms by velocity Verlet, with a varying time step. The slab was relaxed in r²SCAN, to forces of 0.04 eV/Å, and starts at rest, with no thermal or zero-point motion. The F arrives as a neutral atom with 5 eV far from the surface, and stands for an ion that has been neutralised on its way in. It starts spin-polarised, and the total spin is free to change. The atoms at the slab's back are on weak springs, with friction and a mass of at least 16 daltons, so that they take up the shock as a deep solid would. Atoms over 6.3 Å to the side of the first contact have a weaker friction, which takes up what would have spread sideways, unless the projectile has touched them or they're off their sites. Spin-polarised states are tried as atoms come loose. They're also tried every 70 steps while a bond is broken. From 9 fs on, up to 32 more trials come every four steps while a recoil of B, C, N, O, S, Se, Mo or W that has been torn from its bonds has no moment, or has come back with a high spin (when a lower one is tried), and up to 20 of them every ten steps while a bond is broken and there's no spin. A torn recoil counts as loose. If a trial's state is lower, and the atom or group that gains the moment is loose, that gets the difference back as motion, having been pulled back by too high a state. Otherwise the difference is lost. Whatever comes clear of the slab is taken out of the cell, and its energy is corrected for the rest of its way by calculating it and the slab apart. The run ends 60 fs after the last atom had 1 eV or was on its way out, or at a limit of time or steps. It goes on for up to 510 fs after the hardest collision while a halogen, or a projectile heavier than He, is driven in and most of the energy is potential, since it may then rebound. If a bond has changed, an atom other than H is over 2 Å from its place, or the slab has gained or lost an atom, it's then relaxed with its back held, which is a sudden quench. In the energy's account and the table of steps, what can't get away counts as it was when taken out.", "surface": "The slab was cut from the bulk crystal, with 7 atomic layers and an H-capped back. The lowest 2 layers and their H are held. The alloy is one random arrangement, with each layer half Ge and every dimer Si–Ge, whereas Ge gathers at a real face. For this impact it was repeated sideways, to 2 times the area. The cell is Ge₅₆Si₅₆Cl₁₆H₃₂, over 245 Å², and 11.2 Å thick. Here only 64 atoms count as its back, and the rest are free.", "known_errors": "This is one trajectory, and no yield or mean. The first collision changes smoothly with the aim and the energy, but what leaves and what damage stays can change wholly with a shift of a few tenths of an Å, as a real surface's vibrations would bring. The surface is undamaged, where one under a plasma is soon disordered. The electrons stay in their ground state, so an ion's neutralisation energy and any heating of the electrons are left out. Along the part of its path that lies no more than 1 Å outside the slab, Lindhard and Scharff's formula puts the projectile's loss to them at 0.2 eV (4% of its energy), which is only a rough guide for so slow an atom. The usual cells' sizes and frictions were tested with the learned potential NEP89 and a ZBL repulsion, on 780 impacts of Ar at 25 to 75 eV on 13 surfaces, against cells of about 800 to 1,500 atoms, which for the amorphous ones were wider but no deeper. The projectile's fate was the same in 97%, and the energy that it kept differed by a mean 0.4% of the impact's. Where either cell lost an atom off its top, both lost as many in about 70%. The counts of broken bonds differed by 28% of their mean. This sort of impact hasn't been checked against measurements.", "doubts": ["Some of these results are doubtful; see the notes after them."], "depths": "Depths count down from the host's top, which is the highest atom of its own elements in the slab at rest, outside any loose molecule, and are negative above that. Bonds are judged by distance.", "first_atoms_near_the_line_of_flight_in_r²SCAN": [{"atom": "Cl", "depth_Å": -1.93, "off_the_line_by_Å": 0.64, "bonded_to": "1 Si", "its_shortest_bond_Å": 2.05, "Bader_charge_e": -0.73}, {"atom": "Si", "depth_Å": 0.0, "off_the_line_by_Å": 0.1, "bonded_to": "3 Ge and 1 Cl", "its_shortest_bond_Å": 2.05, "Bader_charge_e": 1.03}, {"atom": "Ge", "depth_Å": 1.22, "off_the_line_by_Å": 1.94, "bonded_to": "3 Ge and 1 Si", "its_shortest_bond_Å": 2.37, "Bader_charge_e": -0.12}, {"atom": "Ge", "depth_Å": 4.16, "off_the_line_by_Å": 1.29, "bonded_to": "1 Ge and 3 Si", "its_shortest_bond_Å": 2.37, "Bader_charge_e": -0.37}], "outcome_in_r²SCAN": "The F is reflected, but skims along the surface with 0.46 eV, and its motion along the normal is 0.04 eV short of getting away. It was taken out before it met the surface again, so its fate is open. Nothing else leaves within 366 fs. No bond is left broken or new.", "the_trajectory_in_r²SCAN": {"fs": 366, "steps": 143, "the_projectile's_greatest_depth_Å": -2.91, "its_closest_approaches_Å": {"Cl": 1.43, "Ge": 3.07, "Si": 3.01}, "what_came_clear": [{"what": "F", "through": "the top", "clear_after_fs": 174, "lacks_along_the_normal_to_get_away_eV": 0.04, "kinetic_energy_sideways_eV": 0.46, "cost_of_the_rest_of_its_way_when_taken_out_eV": 0.4}], "greatest_kinetic_energy_of_one_of_the_slab's_atoms_eV": {"Si": {"in_the_trajectory": 0.48, "from_a_head-on_collision_of_two_free_atoms": 4.81}, "Ge": {"in_the_trajectory": 0.44, "from_a_head-on_collision_of_two_free_atoms": 3.29}, "Cl": {"in_the_trajectory": 2.87, "from_a_head-on_collision_of_two_free_atoms": 4.54}}, "where_the_energy_is_at_the_end_eV": {"the_motion_of_all_that_left": 0.82, "the_motion_of_all_that_stayed": 1.26, "potential_energy": 2.77, "taken_up_by_friction": 0.28, "lost_by_the_total's_error": -0.14}, "some_steps": {"columns": ["fs", "the projectile's depth, Å", "its kinetic energy, eV", "its nearest atom, Å", "the slab's kinetic energy, eV", "the potential energy, eV"], "rows": [[1.2, -5.1, 5.36, "Cl 3.23", 0.0, -0.36], [9.7, -4.47, 5.41, "Cl 2.62", 0.01, -0.4], [18.2, -3.84, 5.3, "Cl 2.02", 0.01, -0.26], [27.5, -3.22, 2.95, "Cl 1.49", 0.21, 1.89], [31.0, -3.06, 1.57, "Cl 1.43", 0.83, 2.67], [44.1, -2.93, 2.0, "Cl 2.10", 3.12, -0.1], [58.0, -2.92, 2.07, "Cl 2.33", 2.9, 0.11], [72.0, -2.91, 1.56, "Cl 1.82", 2.5, 1.02], [93.9, -3.22, 0.98, "Cl 2.09", 3.04, 1.07], [114.2, -3.67, 0.9, "Cl 2.87", 2.04, 2.17], [135.1, -4.1, 0.85, "Cl 3.42", 1.25, 3.03], [156.1, -4.52, 0.85, "Cl 3.42", 1.12, 3.17], [198.1, null, null, null, 1.63, 2.62], [366.1, null, null, null, 1.27, 2.77]]}}, "the_hardest_collision": {"about": "The step with the greatest force on the projectile, before anything had left. Its potential energy counts from the slab at rest and the projectile far away, and is a single point in each method on r²SCAN's structures. ", "fs": 31.0, "depth_Å": -3.06, "nearest_atom": "Cl", "distance_Å": 1.43, "r²SCAN_force_eV_per_Å": 13.7, "the_projectile's_kinetic_energy_eV": 1.57, "potential_energy_eV": {"r²SCAN": 2.67, "r²SCAN+rVV10": 2.6, "PBEsol": 1.91, "RPBE": 2.78}, "the_methods'_spread": "0.87 eV, which is 17% of the impact's energy"}, "starting_structure": {"about": "36 atoms at and beneath the first contact, relaxed in r²SCAN. All places are in Cartesian Å, with x and y from the aim, and z from the host's top. The line of flight crosses x = y = 0 at z = 0.00.", "cell": [[11.067, 11.067, 0.0], [-11.067, 11.067, 0.0], [0.0, 0.0, 25.2]], "r²SCAN_gap_on_these_k-points_eV": 1.31, "atoms": ["Cl -2.38 -3.22 2.04", "Cl 3.17 2.33 2.00", "Cl 3.14 -3.38 2.00", "Cl -2.38 2.25 1.97", "Cl 0.37 -0.53 1.93", "Cl -5.09 -0.44 1.90", "Cl 5.98 -0.44 1.90", "Cl 0.40 5.07 1.85", "Si -0.09 -0.03 0.00", "Ge -2.89 -2.74 -0.01", "Si -4.61 -0.97 -0.02", "Ge 3.69 -3.89 -0.04", "Ge 2.67 2.81 -0.06", "Ge -1.83 1.71 -0.06", "Si 0.90 4.54 -0.07", "Ge 4.64 -1.97 -1.21", "Ge -3.81 -4.65 -1.21", "Ge 1.72 0.90 -1.22", "Si -0.87 3.56 -1.25", "Ge -0.99 -1.84 -1.28", "Si -3.68 0.78 -1.30", "Si 4.52 3.70 -1.30", "Si 1.86 -4.77 -1.32", "Si -5.11 2.24 -2.51", "Ge -2.31 4.99 -2.53", "Ge 3.15 -0.58 -2.55", "Si 0.45 -3.30 -2.58", "Si -2.37 -0.53 -2.77", "Ge 0.41 2.25 -2.78", "Si -0.93 -4.67 -3.93", "Ge 4.58 0.85 -3.93", "Si 1.79 -1.94 -4.02", "Si 1.82 3.63 -4.08", "Si -3.71 -1.90 -4.08", "Ge -0.99 0.83 -4.16", "Si 0.47 -0.55 -5.45"]}, "notes_on_the_results": {"doubts": ["The total energy rose by up to 0.17 eV (3% of the impact's energy).", "The F that was too slow to get away along the normal was taken out all the same, so the slab afterwards lacks it."]}, "run_times": ["r²SCAN relaxation in VASP (160 atoms): 1,441 s on 32 vCPUs (AMD EPYC).", "single points of a free atom or molecule in VASP, in several spin states (r²SCAN) (1 atoms): 80 s on 16 vCPUs (AMD EPYC).", "a leg of a r²SCAN trajectory in VASP, 9 runs (161 atoms): 1,338 to 14,781 s each on 32 vCPUs (AMD EPYC, Intel Xeon).", "single points in VASP (r²SCAN, r²SCAN+rVV10, PBEsol, RPBE), 2 runs (160 to 161 atoms): 435 to 1,999 s each on 32 vCPUs (AMD EPYC).", "single points of a free atom or molecule in VASP, in several spin states (r²SCAN, r²SCAN+rVV10, PBEsol, RPBE) (1 atoms): 267 s on 16 vCPUs (AMD EPYC).", "r²SCAN relaxation in VASP, after an impact (160 atoms): 1,946 s on 32 vCPUs (AMD EPYC).", "r²SCAN single point in VASP, with Bader's charges by critic2 (160 atoms): 455 s on 32 vCPUs (AMD EPYC)."]}